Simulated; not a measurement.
{"step": "RuF* → Ru* + F*", "covered_by": "N*, 6 in the cell, or 5.9 a nm²", "face": "Ru(0001)", "about": "Part of a network of reactions for the thermal atomic layer deposition of Ru on itself. The slab was cut from the crystal at rev-vdW-DF2's lattice (a = 2.711, c = 4.276 Å), and is 6.4 Å thick, with its lowest 50% of atoms held. In rev-vdW-DF2's tests of this slab with Cl, CO and an adatom, a finer k-mesh than the energies' moved an energy of adsorption by up to 0.01 eV (0.5%), a wider cell (where the site was the same) by 0.01 eV (0.6%), and more held layers by 0.07 eV (3.3%), where the percentages are of those energies' mean size.", "method": "Plane-wave PAW DFT in our DFT code. rev-vdW-DF2 made the structures and vibrations, from starts that learned potentials proposed, and r²SCAN+rVV10, optB88-vdW and RPBE are single points on those structures. optB88-vdW is close kin to rev-vdW-DF2, so their agreement shows little. RPBE has no dispersion, so it binds large fragments too weakly, to the slab and to each other. A star marks what is adsorbed. Energies are electronic, with no zero-point energy unless they say so. PET-MAD ran with D3 dispersion. The slab is Ru64, with its lowest 32 atoms held, in a cell of 1.02 nm² by 22.5 Å, with a dipole correction. Its k-mesh is 2×2 shifted for structures and 3×3 shifted for energies, which are extrapolated from a Gaussian smearing of 0.2 eV. Each energy had a search for lower electronic states. rev-vdW-DF2's also tested for a magnet, and the other methods have spin only where it found one. In a bond or a structure the slab's atoms are marked (s) and the layer's (l), and z is from the slab's highest atom under the layer alone. Atoms count as bonded within 1.22 times the sum of their covalent radii plus 0.1 Å, and hollows of different stacking aren't told apart. Wavenumbers are with the slab held still, so by the reduced mass the stretch of a bond to one of its atoms is too low, by up to about half where that atom is much the lighter. The layer is held still too, so the stretch of a heavy atom's bond to one of its light atoms can be several times too low. The layer's copies are spectators, and whatever the equation names is added to them. Every structure has that same count, which stay whole on the slab but are arranged anew, and its energy is taken against the layer alone, as its own search arranged it, which needn't be the lowest way. What is added can squeeze the spectators into the rest of a small cell, which can cost more than on a wide face at this coverage. Only a metal atom that is added, bare or in a complex, may bond to spectators, and not if one of its ligands is their like. Any other bond to one counts as another species, and so as another step. Whether such a layer would form, or last at a process's temperature, isn't tested here. Each reactant and product is at its lowest found, in a cell of its own with the whole layer.", "the_layer_alone_in_rev-vdW-DF2": {"copies_by_their_bonds": {"N to 3 Ru": 6}}, "search": "The learned potential PET-MAD began 18 scans and 40 guesses with the bonds half made, tried tops in 80 further arrangements of the spectators, and refined the lowest. DFT tried 3 of its lowest paths, and a lower one may exist. Moves between sites, of the spectators too, are taken to be faster than the step.", "known_errors": ["Against 15 barriers of small molecules on Ru, Rh, Ir and NiAl, derived from measurements (three are those of functionals that match molecular beams, one of them RPBE), the mean absolute error was 0.41 eV (46% of the mean size) in rev-vdW-DF2, 0.50 (55%) in r²SCAN+rVV10, 0.35 (39%) in optB88-vdW and 0.16 (18%) in RPBE. On average rev-vdW-DF2 put the 7 from the gas 0.56 eV (77%) too low, the 5 splittings on the surface 0.29 eV (31%) too low and the 3 recombinations 0.28 eV (22%) too high. In rev-vdW-DF2, 29 differences between them of over 0.2 eV (0.87 on average) were 58% off, and 86% had the right sign. So rev-vdW-DF2 missed our pass mark (0.2 eV and 25%, with differences under 50% off and 85% right in sign). RPBE met it. Trends between faces are barely tested. No measured case had a halogen, a precursor or a large ligand, or was on Mo or a silicide.", "In all 26 whole reactions that were checked against tabulated enthalpies (of metal halides, carbonyls and RuO₄), all four methods put the way from the gaseous precursor to the film too far uphill, by a mean 1.6 to 1.9 eV a molecule (47% to 57% of the mean size). Their spread doesn't show this error, and how it's shared among the steps is unknown.", "That check is of clean faces. Among spectators only two values were checked, water's binding among O on Ru and CO's barrier to burning among O on Rh (with 0.44 of a layer, against the measured 0.5), and the mean absolute error was 0.18 eV (20% of the mean size) in rev-vdW-DF2, 0.33 (37%) in r²SCAN+rVV10, 0.18 (21%) in optB88-vdW and 0.27 (30%) in RPBE. These are too few for a pass.", "A lower arrangement may exist. A fragment that is no step's reactant has seldom had such a start.", "Of 161 random states and tops on covered faces, a search twice as long from another seed found one lower by over 0.1 eV for 29 (18%), by 1.12 eV at most, and only a higher one for 25. It found one for 1 of the 2 that had none.", "In 14 random cases with no spin in the narrower cells, VASP's r²SCAN+rVV10 gave the saddles' heights over their two ends within 0.008 eV of this program's on average (1.0% of their mean size), and 0.04 eV at worst."], "outcome": "The top is a saddle that was converged on DFT's forces, with a negative curvature along its mode. DFT relaxations from its two sides gave the structures before and after it. Those could stop at 0.05 eV/Å, so either may be a shelf and no true minimum.", "top_above_the_reactants_eV": {"covered": {"rev-vdW-DF2": 1.05, "r²SCAN+rVV10": 1.04, "optB88-vdW": 0.99, "RPBE": 1.2, "range": "0.21 eV, 20% of their mean size (0.06 eV without RPBE)"}, "clean": {"r²SCAN+rVV10": 1.07, "optB88-vdW": 1.09, "RPBE": 1.28}}, "top_above_the_products_eV": {"covered": {"rev-vdW-DF2": 0.31, "r²SCAN+rVV10": 0.3, "optB88-vdW": 0.29, "RPBE": 0.31, "range": "0.02 eV, 7% of their mean size (0.02 eV without RPBE)"}, "clean": {"r²SCAN+rVV10": 0.42, "optB88-vdW": 0.4, "RPBE": 0.37}}, "reaction_energy_eV": {"covered": {"rev-vdW-DF2": 0.74, "r²SCAN+rVV10": 0.74, "optB88-vdW": 0.7, "RPBE": 0.89, "range": "0.19 eV, 25% of their mean size (0.04 eV without RPBE)", "signs": "agree"}, "clean": {"rev-vdW-DF2": 0.7, "r²SCAN+rVV10": 0.65, "optB88-vdW": 0.68, "RPBE": 0.92}}, "rise_of_the_top_from_the_clean_face_eV": {"r²SCAN+rVV10": 0.63, "RPBE": 0.51, "signs": "agree"}, "rates": {"about": "By transition-state theory, at kT/h over the highest in free energy of the top and the two sides, with no tunnelling, diffusion or count of equivalent paths. Where two fragments meet, a constant is per site, and is to be multiplied by both coverages. The adsorbate's atoms vibrate harmonically on a rigid slab, with imaginary modes and those under 50 cm⁻¹ raised to that, which understates the entropy of what is loosely bound. They leave out the layer's own vibrations and the entropy of its arrangements.", "°C": [200, 300, 400], "forward": {"rev-vdW-DF2_zero_point_change_to_the_top_eV": -0.02, "rev-vdW-DF2_prefactor_over_the_top_at_300_°C_per_s": "1.4e+12", "log10_rate_constant_per_s": {"rev-vdW-DF2": [1.2, 3.1, 4.5], "r²SCAN+rVV10": [1.3, 3.2, 4.5], "optB88-vdW": [1.7, 3.6, 4.9], "RPBE": [-0.5, 1.7, 3.3], "range": [2.2, 1.9, 1.6], "range_without_RPBE": [0.5, 0.5, 0.4]}}, "backward": {"rev-vdW-DF2_zero_point_change_to_the_top_eV": -0.02, "rev-vdW-DF2_prefactor_over_the_top_at_300_°C_per_s": "3.7e+12", "log10_rate_constant_per_s": {"rev-vdW-DF2": [9.5, 10.0, 10.4], "r²SCAN+rVV10": [9.6, 10.1, 10.5], "optB88-vdW": [9.7, 10.2, 10.6], "RPBE": [9.4, 10.0, 10.4], "range": [0.3, 0.2, 0.2], "range_without_RPBE": [0.2, 0.2, 0.2]}}}, "in_rev-vdW-DF2": {"apart": {"RuF*": "Ru to 3 Ru; Ru to a spectator's N (×2)", "Ru*": "Ru to 3 Ru; Ru to a spectator's N (×2)", "F*": "F to 1 Ru"}, "along_the_path": {"before": {"eV_against_the_top_on_the_structures_mesh": -1.04, "parting_Ru1–F2_Å": 1.87, "bonded": "Ru to 3 Ru; Ru to a spectator's N (×2)"}, "top": {"eV_against_the_top_on_the_structures_mesh": 0.0, "parting_Ru1–F2_Å": 2.7, "bonded": "Ru to 3 Ru; F to 1 Ru; Ru to a spectator's N (×2)"}, "after": {"eV_against_the_top_on_the_structures_mesh": -0.01, "parting_Ru1–F2_Å": 3.08, "bonded": "Ru to 3 Ru; F to 1 Ru; Ru to a spectator's N (×2)"}}, "at_the_top": {"bonds_to_the_slab_Å": {"Ru1–Ru(s)": [2.43, 2.65, 2.73], "F2–Ru(s)": [2.02]}, "bader_charge_e": 0.06, "bader_charges_e": {"Ru1": 0.7, "F2": -0.64}, "work_function_eV": {"the_layer_alone": 5.84, "with_it": 5.49}, "wavenumbers_cm-1": "27i 116 118 188 218 392", "to_the_nearest_spectators_Å": ["Ru1–N(l) 1.91", "Ru1–N(l) 2.07", "F2–N(l) 3.36"], "structure_Å": "Ru1 0.00 0.00 1.89; F2 2.15 1.63 1.88; Ru(s) 1.09 -0.35 -0.25; Ru(s) -0.30 1.89 -0.06; Ru(s) -1.77 -0.43 -0.03; Ru(s) 2.35 1.93 -0.11; N(l) -1.49 1.06 1.31; N(l) 0.86 -1.72 1.14; N(l) 5.09 0.25 0.99"}}, "run_times": ["a search for a fragment's layers with the learned potential PET-MAD (84 atoms): 798 s on 16 vCPUs (AMD EPYC).", "anneals by molecular dynamics, and relaxations with a learned potential, and not DFT (70 atoms): 89 s on one shared H100.", "relaxations with a learned potential, and not DFT (70 atoms): 1 s on one shared H100.", "rev-vdW-DF2 relaxation of a slab in our DFT code, 5 runs (70 atoms): 25 to 245 s each on 16 vCPUs (AMD EPYC, Intel Xeon).", "rev-vdW-DF2 single point on a slab in our DFT code, with a search for lower electronic states, 3 runs (70 to 72 atoms): 19 to 875 s each on 16 vCPUs (AMD EPYC, Intel Xeon).", "a search for a fragment's poses with the learned potential PET-MAD (66 atoms): 97 s on 16 vCPUs (AMD EPYC).", "a search for a step's saddles with the learned potential PET-MAD, 2 runs (66 to 72 atoms): 668 to 1,005 s each on 16 vCPUs (AMD EPYC).", "a search for a fragment's poses among spectators with the learned potential PET-MAD (72 atoms): 248 s on 16 vCPUs (Intel Xeon).", "rev-vdW-DF2 search for a saddle and its ends in our DFT code, with the learned potential PET-MAD choosing the steps (72 atoms): 1,167 s on 16 vCPUs (AMD EPYC).", "r²SCAN+rVV10 single point on a slab in our DFT code, with a search for lower electronic states, 2 runs (70 to 72 atoms): 133 to 153 s each on 16 vCPUs (AMD EPYC).", "optB88-vdW single point on a slab in our DFT code, with a search for lower electronic states, 2 runs (70 to 72 atoms): 35 to 50 s each on 16 vCPUs (AMD EPYC).", "RPBE single point on a slab in our DFT code, with a search for lower electronic states, 2 runs (70 to 72 atoms): 33 to 122 s each on 16 vCPUs (AMD EPYC, Intel Xeon).", "rev-vdW-DF2 force constants of an adsorbate by finite differences in our DFT code (72 atoms): 415 s on 16 vCPUs (Intel Xeon)."]}